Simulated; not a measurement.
{"formula": "HfTi4Mn5", "space_group": "P4/mmm", "property": "magnetic moments under pressure", "method": {"name": "r²SCAN, from cells of slightly less and more volume with the shape and atoms relaxed, at 0 K", "program": "dft", "known_error": "In our tests of r²SCAN on three strongly magnetic metals, the net moment's fall with pressure was within 12% of the measured one in two of them, but three times too small in YFe₂, and in 29 crystals whose d ln m/d ln V was 1 or more, another meta-GGA found no magnetic order in half, and typically differed by a factor of two in the rest."}, "notes": ["r²SCAN can give V, Cr or Mn moments that are too large, or that the real metal lacks, and may then make it far too soft. In one test, on ten metals in which a third or more of the atoms were of those elements and had at least 1 μB, three bulk moduli were 24 to 43% below the measured ones, and the rest within 18%.", "The values leave out spin–orbit coupling.", "The remaining notes are on the crystal's structure and ground state.", "r²SCAN can give a metal moments that are too large, or that the real one lacks, and can choose the wrong order.", "r²SCAN's large moments on Mn made several metals' volumes over 5% too large in our tests."], "values": {"log_moment_slope_with_log_volume": 2.8, "hydrostatic_bulk_modulus_GPa": 78.2}, "structure": {"cell": {"a": 3.053, "c": 16.1}, "sites": [["Hf", "1a", 0, 0, 0], ["Ti", "2g", 0, 0, 0.2192], ["Ti", "2g", 0, 0, 0.4018], ["Mn", "1d", 0.5, 0.5, 0.5], ["Mn", "2h", 0.5, 0.5, 0.1194], ["Mn", "2h", 0.5, 0.5, 0.3107]], "relaxed_in": "r²SCAN", "starting_structure": "a calculated one from the Alexandria database"}, "ground_state": {"method": "r²SCAN", "program": "dft", "energy_above_hull_meV_per_atom": 34, "magnetic_order": "ferrimagnetic"}, "notes_on_the_results": {"notes": ["With 2% less and more volume (steps of 0.02 in ln V), and the shape and atoms relaxed, in the same magnetic order, the pressure changes by +1.64 and −1.49 GPa, which is a bulk modulus of 78.2 GPa. Each 1% of volume changes a by 0.39% and c by 0.21%.", "The integral of the spin density's size, which is 1.94 μB per atom, changes by −5.58% when squeezed and by +5.62% when stretched, so d ln m/d ln V is 2.80. The net moment changes by −0.239 and +0.242 μB per formula unit."]}, "run_times": {"this_property": ["r²SCAN relaxation in a fixed cell, 5 runs (10 atoms, 576 k-points, spin-polarised): from 19 s (3 steps) to 23 s (4 steps) on 16 vCPUs (AMD EPYC), summing to 1.8 min."]}}